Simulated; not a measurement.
{"material": "a (100) superlattice of anatase TiO₂ and HfO₂, with 1 and 1 planes of cations in turn, stress-free", "wanted": "its permittivity, soft modes and gap, as a capacitor's dielectric", "series": ["a (100) superlattice of anatase TiO₂ and another oxide, with 1 and 1 planes of cations in turn, stress-free: that oxide changes", "a (hkl) superlattice of anatase TiO₂ and HfO₂, with 1 and 1 planes of cations in turn, stress-free: the layers' plane changes", "a (100) superlattice of anatase TiO₂ and HfO₂, stress-free: the number of planes of each changes"], "method": "Plane-wave PAW DFT in VASP 6.6.1 (a patched build, r10), at 0 K and without spin, in a neutral periodic cell, Ti₄Hf₄O₁₆. It has a cutoff of 600 eV, mostly the GW potentials, a correction for Pulay stress, and 8 k-points, moved a quarter of a step off Γ. The learned potential PET-MAD searched for distortions from 34 shaken starts, and PBEsol relaxed its lowest 3 minima and went on from the lowest. Each functional relaxed the atoms and the lattice itself, and went on downhill wherever a vibration at Γ was unstable, alone or with a strain, whose stiffness was taken from the learned potential. So only distortions with this cell's period were tried. Force constants are by central differences: along all 69 directions in PBEsol, and along the soft and polar ones (14 in r²SCAN+rVV10 and 15 in the LDA) in the others, with PBEsol's between the rest. Optical permittivities and Born charges are by perturbation theory, which VASP doesn't have for meta-GGAs. So each permittivity that is labelled r²SCAN+rVV10 has that functional's structure and forces, but PBEsol's optical part and Born charges on that structure. For fields of 1 MV/cm, the atoms are relaxed at fixed strain under the field's forces on their zero-field Born charges, with the symmetry that the field leaves. Gaps are on a finer mesh through Γ. A hybrid's is for the r²SCAN+rVV10 structure, as PBEsol's gap there plus the hybrid's change from it on a coarse mesh. The dielectric-dependent hybrid is PBE0 with its share of exact exchange set to 1 over PBEsol's mean optical permittivity there.", "definitions": "Permittivities are relative and at fixed strain, for one domain with classical ions at 0 K, and have no part from moving walls, hopping defects or carriers. a, b and c are the conventional axes of the ideal anatase structure, as this cell deforms them. Where it shears them, values along a, b and c are along the three perpendicular directions that lie nearest to them. A mean is a third of the trace. A numerical range is for every force constant being 0.1 eV/Å² stiffer or softer, and a permittivity is given as over a value where a direction that carries a dipole is too flat to resolve. The permittivity between two fields is the change in electric displacement over the change in field, each applied to the relaxed cell. An axis's soft mode is the lowest transverse vibration that gives at least a tenth of the ions' permittivity along it, or else the one that gives most. Where several give about a tenth, a slight change in the forces can change which that is. A negative frequency is an imaginary one. A polar distortion is one that allows a polarisation which the ions on their ideal sites wouldn't, and may be only a dopant's off-centring. Shifts are from the nearest ideal sites, less the anions' mean shift. Their polarisation has no part from the electrons, and includes that of the atoms that move around a dopant or vacancy, which isn't ferroelectricity. Space groups hold within 0.012 Å, and coordinations are Hoppe's effective ones. A cell's framework is the bonds of the cations on Ti's sites, up to 1.3 times each one's mean length. The cell counts as its phase while it keeps most of the ideal framework's bonds, gains few others, and keeps roughly its shape, so it may be tilted, distorted, or rebuilt around a dopant.", "known_errors": ["Against measurements, where the first method is judged by marks that were set beforehand. In these checks alone, a cell with any polar distortion counts as having a 1/ε of 0, since none of the measured crystals is ferroelectric.", "1/ε of rutile, anatase, SnO₂ and GeO₂ at room temperature, in r²SCAN+rVV10, PBEsol and the LDA: 7 values are off by a mean 27%, 31% and 21%, or with signs −23%, −31% and −19% (mark 20%). That misses.", "1/ε of rutile, titanates and BaZrO₃ under 50 K, in r²SCAN+rVV10, PBEsol and the LDA: 6 values are off by a mean 32%, 49% and 31%, or with signs −27%, −49% and −2.7% (mark 20%). That misses.", "1/ε between undoped oxides or their axes, in r²SCAN+rVV10, PBEsol and the LDA: 20 changes are off by 23%, 24% and 26% of their mean size (mark 50%); the sign is right in 20, 20 and 20 of 20 (mark 80%). That passes. Scored again afterwards, with each polar cell's own permittivity: 20 changes are off by 24%, 26% and 26% of their mean size; the sign is right in 20, 19 and 20 of 20.", "SrTiO₃'s permittivity between ±1 MV/cm at room temperature, from a fit that is probably extrapolated, and which of two directions in rutile a field lowers more, in r²SCAN+rVV10, PBEsol and the LDA: 1 value is off by 39%, 54% and 17%, or with signs 39%, 54% and 17% (mark 30%); the sign is right in 1, 1 and 1 of 1 (mark 100%). That misses.", "Undoped oxides' soft modes at room temperature, in r²SCAN+rVV10, PBEsol and the LDA: 11 values are off by a mean 17%, 27% and 15%, or with signs −14%, −27% and −9% (mark 15%). That misses.", "Undoped oxides' lattice constants at room temperature, in r²SCAN+rVV10, PBEsol and the LDA: 12 values are off by a mean 0.2%, 0.3% and 1.2%, or with signs −0.2%, −0.3% and −1.2% (mark 0.5%). That passes.", "Undoped oxides' optical permittivity, which for the first method is PBEsol's on its structure, in r²SCAN+rVV10, PBEsol and the LDA: 7 values are off by a mean 15%, 16% and 15%, or with signs 15%, 16% and 15% (mark 10%). That misses.", "Undoped oxides' gaps, mostly optical ones, in HSE06, the dielectric-dependent hybrid, r²SCAN+rVV10, PBEsol and the LDA: 18 values are off by a mean 8%, 6%, 29%, 42% and 40%, or with signs −2.6%, 3.0%, −29%, −42% and −40% (mark 10%); 11 changes are off by 38%, 20%, 38%, 48% and 43% of their mean size (mark 50%); the sign is right in 10, 11, 10, 9 and 10 of 11 (mark 80%). That passes.", "No superlattice has a check against measurements.", "A ferroelectric cell's permittivity is that of one frozen domain. So a dopant or strain that makes it more polar can lower it here, and yet raise it at room temperature, by bringing the Curie point nearer. No such permittivity has a check against measurements.", "A finer k-mesh moved a soft mode's force constant by up to 0.1 eV/Å² in rutile, anatase and SrTiO₃, which is about 3% of a permittivity of 100, and 30% of one of 1,000. Equivalent axes can differ by as much. Four cases were repeated whole on finer meshes, which moved their gaps by under 1%.", "In the first 63 repeats in Quantum ESPRESSO, with other potentials, PBEsol's 1/ε differed by a median 3%. Soft crystals differed more: KTaO₃'s permittivity was about 330 here and 2,500 there, and BaO's 109 and 75.", "The learned potential slightly favours polar forms. Of the first 135 cells that were searched again from another seed, two ended lower, by 1 and 4 meV per formula unit. "], "static_permittivity_normal_to_the_layers": {"r²SCAN+rVV10": 22.5, "PBEsol": 22.3, "LDA": 26.4}, "static_permittivity_along_a_b_c": {"r²SCAN+rVV10": [22.7, 46.0, 16.9], "PBEsol": [22.5, 52.0, 17.5], "LDA": [26.7, 41.8, 16.8]}, "mean_static_permittivity": {"r²SCAN+rVV10": 28.5, "PBEsol": 30.7, "LDA": 28.5}, "principal_static_permittivities": {"r²SCAN+rVV10": [12.4, 27.1, 46.0], "PBEsol": [12.6, 27.4, 52.0], "LDA": [12.9, 30.6, 41.8]}, "optical_permittivity_along_a_b_c": {"PBEsol on the r²SCAN+rVV10 structure": [5.14, 5.26, 4.89], "PBEsol": [5.11, 5.24, 4.88], "LDA": [5.27, 5.33, 4.94]}, "normal to the layers": {"static_permittivity's_numerical_range": {"r²SCAN+rVV10": [22.3, 22.6], "PBEsol": [22.1, 22.5], "LDA": [26.1, 26.6]}, "permittivity_between_fields_of_±1_MV_per_cm": {"r²SCAN+rVV10": 22.6, "PBEsol": 22.4, "LDA": 26.8}, "polarisation_gained_in_each_field_uC_per_cm2": {"r²SCAN+rVV10": [1.91, 1.91], "PBEsol": [1.9, 1.9], "LDA": [2.29, 2.29]}, "energy_stored_in_each_field_J_per_cm3": {"r²SCAN+rVV10": [0.96, 0.96], "PBEsol": [0.95, 0.95], "LDA": [1.15, 1.15]}}, "soft_mode_along_a_b_c_per_cm": {"r²SCAN+rVV10": [155, 47, 300], "PBEsol": [149, 45, 293], "LDA": [148, 44, 391]}, "its_share_of_the_ions'_permittivity": {"r²SCAN+rVV10": [0.12, 0.26, 0.11], "PBEsol": [0.11, 0.29, 0.11], "LDA": [0.2, 0.26, 0.7]}, "the_cell's_lowest_and_highest_optical_vibration_per_cm": {"PBEsol": [45, 838]}, "gap_eV": {"r²SCAN+rVV10": 2.91, "PBEsol": 2.55, "LDA": 2.46, "HSE06": 4.08, "dielectric-dependent hybrid": 4.32}, "dielectric-dependent_hybrid's_share_of_exact_exchange": 0.196, "space_group": {"r²SCAN+rVV10": "P2_1/m", "PBEsol": "P2_1/m", "LDA": "P2_1/m"}, "a_b_c_A": {"r²SCAN+rVV10": [3.911, 3.868, 10.004], "PBEsol": [3.912, 3.867, 10.019], "LDA": [3.869, 3.823, 9.981]}, "angles_deg": {"r²SCAN+rVV10": [90.0, 92.1, 90.0], "PBEsol": [90.0, 91.8, 90.0], "LDA": [90.0, 92.5, 90.0]}, "volume_per_formula_unit_A3": {"r²SCAN+rVV10": 37.81, "PBEsol": 37.88, "LDA": 36.87}, "mean_polar_shift_of_Ti_along_a_b_c_A": {"r²SCAN+rVV10": [0.0, 0.0, 0.0], "PBEsol": [0.0, 0.0, 0.0], "LDA": [0.0, 0.0, 0.0]}, "what_explains_them_in_r²SCAN+rVV10": {"by_element": {"Hf": {"mean_bond_A": 2.058, "shortest_bond_A": 2.019, "coordination": 5.9, "largest_shift_A": 0.14, "mean_PBEsol_born_charge_along_a_b_c_e": [5.12, 5.17, 5.53]}, "Ti": {"mean_bond_A": 1.95, "shortest_bond_A": 1.846, "coordination": 5.7, "largest_shift_A": 0.17, "mean_PBEsol_born_charge_along_a_b_c_e": [5.83, 6.15, 4.84]}, "O": {"largest_shift_A": 0.25, "mean_PBEsol_born_charge_along_a_b_c_e": [-2.74, -2.83, -2.59]}}, "framework's_bonds": {"ideal": 48, "lost": 0, "new": 0}, "valence_edge": {"over_the_mean_potential_at_the_oxygen_cores_eV": 122.17, "elements'_shares": {"O": 0.96}}, "conduction_edge": {"over_the_mean_potential_at_the_oxygen_cores_eV": 125.07, "elements'_shares": {"Ti": 0.92, "O": 0.08}}}, "changes": {"from": "anatase TiO₂, stress-free", "1000 over the mean static permittivity": {"r²SCAN+rVV10": 14.1, "PBEsol": 13.3, "LDA": 12.7, "methods_agree_on_the_sign": "yes"}, "the gap, in eV": {"r²SCAN+rVV10": 0.36, "PBEsol": 0.41, "LDA": 0.35, "HSE06": 0.39, "dielectric-dependent hybrid": 0.82, "methods_agree_on_the_sign": "yes"}}, "r²SCAN+rVV10_structure": {"cell_A": [[3.91, 3.868, -0.071], [3.91, -3.868, -0.071], [0.178, 0.0, -10.002]], "fractional_positions": {"Hf": "0.0121 0.5121 0.5106; 0.5121 0.0121 0.5106; 0.2379 0.2379 0.2394; 0.7379 0.7379 0.2394", "Ti": "0.0155 0.0155 0.9883; 0.2345 0.7345 0.7617; 0.7345 0.2345 0.7617; 0.5155 0.5155 0.9883", "O": "0.9691 0.4691 0.2986; 0.0051 0.5051 0.7240; 0.0022 0.0022 0.7943; 0.4691 0.9691 0.2986; 0.2449 0.2449 0.0260; 0.2809 0.2809 0.4514; 0.5051 0.0051 0.7240; 0.9890 0.9890 0.1849; 0.2610 0.7610 0.5651; 0.2478 0.7478 0.9557; 0.5022 0.5022 0.7943; 0.7610 0.2610 0.5651; 0.7449 0.7449 0.0260; 0.7809 0.7809 0.4514; 0.7478 0.2478 0.9557; 0.4890 0.4890 0.1849"}}, "run_times": ["a search with the learned potential PET-MAD (24 atoms): 95 s on 16 vCPUs (AMD EPYC).", "PBEsol relaxation in VASP, 4 runs (24 atoms): 180 to 358 s each on 16 vCPUs (AMD EPYC).", "PBEsol forces on displaced atoms in VASP, 2 runs (24 atoms): 546 to 917 s each on 16 vCPUs (AMD EPYC, Intel Xeon).", "r²SCAN+rVV10 relaxation in VASP (24 atoms): 1,048 s on 16 vCPUs (AMD EPYC).", "PBEsol permittivity and Born charges by perturbation theory in VASP, 2 runs (24 atoms): 755 to 809 s each on 16 vCPUs (AMD EPYC).", "r²SCAN+rVV10 forces on displaced atoms in VASP, 2 runs (24 atoms): 660 to 750 s each on 16 vCPUs (AMD EPYC).", "r²SCAN+rVV10 relaxation under constant forces in VASP (24 atoms): 662 s on 16 vCPUs (Intel Xeon).", "r²SCAN+rVV10 levels on a fine mesh in VASP (24 atoms): 676 s on 16 vCPUs (AMD EPYC).", "PBEsol relaxation under constant forces in VASP (24 atoms): 240 s on 16 vCPUs (AMD EPYC).", "PBEsol levels on a fine mesh in VASP, 2 runs (24 atoms): 257 to 273 s each on 16 vCPUs (AMD EPYC).", "LDA relaxation in VASP (24 atoms): 189 s on 16 vCPUs (Intel Xeon).", "LDA forces on displaced atoms in VASP, 2 runs (24 atoms): 129 to 408 s each on 16 vCPUs (AMD EPYC).", "LDA permittivity and Born charges by perturbation theory in VASP (24 atoms): 526 s on 16 vCPUs (AMD EPYC).", "LDA relaxation under constant forces in VASP (24 atoms): 244 s on 16 vCPUs (AMD EPYC).", "LDA levels on a fine mesh in VASP (24 atoms): 368 s on 16 vCPUs (AMD EPYC).", "HSE06 single point in VASP (24 atoms): 1,103 s on 32 vCPUs (Intel Xeon).", "dielectric-dependent hybrid single point in VASP (24 atoms): 1,063 s on 32 vCPUs (AMD EPYC)."]}